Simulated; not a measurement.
{"formula": "La2MnSnO6", "space_group": "R-3", "property": "magnetocrystalline anisotropy and orbital moments", "method": {"name": "r²SCAN with spin–orbit coupling, in the projected form, by second variation", "program": "dft", "known_error": "On insulators with first-row d³ or high-spin d⁵ ions in our tests, it missed the measured anisotropy by up to 0.35 meV per magnetic atom. On eight of those in the DFT code, second variation missed by up to 0.13 meV, which was half of that crystal's measured value, and gave the wrong sign for one with a tiny anisotropy. r²SCAN has no unique form for spins that can tilt. On 60 random magnets with small cells, in the DFT code but with older PAW data and coarser k-meshes, the spin–orbit part in its multicollinear form, which we trust less, differed from the projected form's by a median of 21%, and had the other sign for 6. In the projected form, second variation came within 10% of self-consistent runs for 56 of the 58 of those that had both."}, "notes": ["The anisotropy is for 0 K, and includes the dipolar energy.", "The remaining notes are on the crystal's structure and ground state.", "In our tests on oxides of divalent Mn or Ni, the gap in r²SCAN with a U was mostly too narrow, by up to 1.8 eV.", "r²SCAN+U can choose the wrong magnetic order, or give one to a crystal that really has none."], "caution": "Some of these results are doubtful; see the notes after them.", "structure": {"cell": {"a": 5.813, "c": 13.836}, "sites": [["La", "6c", 0, 0, 0.2534], ["Mn", "3a", 0, 0, 0], ["Sn", "3b", 0, 0, 0.5], ["O", "18f", 0.0141, 0.4136, 0.2507]], "relaxed_in": "r²SCAN+U (U = 1.7 eV on Mn)", "starting_structure": "a calculated one from the Alexandria database"}, "values": {"anisotropy_constant_MJ_per_m3": 0.016, "anisotropy_energy_meV_per_magnetic_atom": 0.013, "easy_axis": "[0.99 1 0]", "hard_axis": "[0.73 −0.68 1]", "direction_is_clear_of_the_known_error": false}, "ground_state": {"method": "r²SCAN+U", "program": "dft", "energy_above_hull_meV_per_atom": 20, "magnetic_order": "antiferromagnetic"}, "notes_on_the_results": {"notes": ["In the calculated order, spins are opposed in 2/3 of the Mn–Mn pairs at 5.70 Å and in 2/3 at 5.81 Å. The real crystal's pattern can be another.", "Spin–orbit coupling is added to the collinear state by second variation. In r²SCAN the spin moments within atomic spheres are Mn ±4.16, O ±0.03 μB. This calculation leaves out the U, so its moments and gap differ from the ground state's. Without spin–orbit coupling, and on a rough k-mesh, the gap is about 2.1 eV.", "The easiest direction comes out as [0.99 1 0]. Spins along [1 −0.99 −0.37] cost 0.0131 meV per magnetic atom more, and along [0.73 −0.68 1], the hardest, 0.0628. The barrier between the first two is K = 0.0155 MJ/m³. K is less than semilocal functionals usually miss by in an insulator, so which direction is easier isn't settled. The order has less symmetry than the crystal, and this is for the domain whose spins are reversed by the shortest step along [211] and kept by that along [1 −1 −1].", "In meV per magnetic atom, the energy along [1 −0.99 −0.37] less that along [0.99 1 0] is made of +0.0072 from spin–orbit coupling in second variation and +0.0058 from the dipolar fields between the atoms (without a sample's shape). Half the change in each element's spin–orbit energy is La +0.0017, Mn +0.0048, Sn +0.0011, O −0.0002. That splits what two elements cause together equally between them, and would add up to the first part if second order were exact.", "Orbital moments projected on orthogonalised (Löwdin) atomic orbitals are all under 0.002 μB.", "The dipolar part is summed over the spin density of the run without spin–orbit coupling. It leaves out each atom's field on itself, taking an atom to be all the points that lie nearest to it. With touching spheres as the atoms, it would be +0.0045 meV per magnetic atom, in place of +0.0058.", "In its projected form, r²SCAN sees the spin density only along the direction that is being tested, so a tilt of the spins away from that direction has no exchange field.", "The finest k-mesh has 256 points, with a smearing of 0.05 eV. The directions are compared by their free energies at that smearing. The PAW data and the cutoff, of 594 eV, are the defaults of the DFT code."]}, "run_times": {"this_property": ["r²SCAN single point (20 atoms, 32 k-points, spin-polarised): 50 s on 4 vCPUs (Intel Xeon).", "NumPy and SciPy, dipolar sum over the spin density: 20 s on 4 vCPUs (Intel Xeon).", "r²SCAN single point with force-theorem magnetic anisotropy, continued from the converged state, 2 runs (20 atoms, 32 k-points, spin-polarised): 2.3 min and 7.5 min (256-point k-mesh for the non-self-consistent bands) on 4 vCPUs (Intel Xeon).", "Together these used 44 vCPU-minutes."]}}